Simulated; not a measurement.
{"formula": "LiAg2PS4", "space_group": "I-4", "property": "relaxed structure and formation energy", "method": {"name": "r²SCAN", "program": "dft", "known_error": "On compounds other than oxides and halides in our tests, it missed measured formation enthalpies by 0.06 eV per atom and volumes by 1.6% on average. Its competing phases and elements may have used any of our builds. Put on one zero, their energies agreed within 0.13 meV per atom in nine of ten, but about one magnetic run in fifty ended in another state."}, "notes": ["A learned potential took the relaxation's first steps, and DFT finished it. No distortion of lower symmetry was looked for, except any that an order of spins or orbitals brings, so the crystal may be unstable against one.", "The hull is built from a list of measured and predicted phases of these elements, in the same method. Most of those were relaxed by a learned potential and then loosely by DFT, which in a few left the potential's cell as it was.", "In our tests the cohesive energies of 22 transition metals missed by 0.4 eV per atom on average, and a compound carries its elements' errors in proportion.", "A label such as Ag1 counts that element's sites, in the structure's order.", "The formation energy is relative to bcc Li, fcc Ag, black P (measured enthalpies usually start from red P or else from white P, which lies higher) and orthorhombic S₈.", "Our list of phases has no other structure of this formula, so none was compared.", "r²SCAN puts Cu's and Ag's filled d levels too high, so such a compound's gap is typically 0.6 to 1.1 eV too narrow, and can close."], "structure": {"cell": {"a": 5.622, "c": 10.518}, "sites": [["Li", "2a", 0, 0, 0], ["Ag", "2b", 0, 0, 0.5], ["Ag", "2c", 0, 0.5, 0.25], ["P", "2d", 0, 0.5, 0.75], ["S", "8g", 0.2004, 0.2804, 0.8642]], "relaxed_in": "r²SCAN", "before_relaxation": {"source": "a calculated one from the Alexandria database", "space_group": "I-4", "cell": {"a": 5.648, "c": 10.662}, "sites": [["Li", "2a", 0, 0, 0], ["Ag", "2b", 0, 0, 0.5], ["Ag", "2c", 0, 0.5, 0.25], ["P", "2d", 0, 0.5, 0.75], ["S", "8g", 0.201, 0.281, 0.8637]]}}, "values": {"formation_energy_eV_per_atom": -0.532, "energy_above_hull_meV_per_atom": 9, "cohesive_energy_eV_per_atom": 3.35, "band_gap_eV": 2.13, "gap_is_direct": false, "least_direct_gap_eV": 2.45, "density_g_per_cm3": 3.82, "volume_Å3_per_atom": 20.77, "magnetic_order": "none", "dimensions_of_bonding": 3, "is_polar": false, "nearest_neighbours_Å": {"P–S": 2.06, "Li–S": 2.41, "Ag–S": 2.53}, "neighbours": {"Li": "4 S at 2.41 Å [LiS₄ tetrahedron]", "Ag1": "4 S at 2.53 Å [AgS₄ tetrahedron]", "Ag2": "4 S at 2.60 Å [AgS₄ tetrahedron, angles 102 to 125°]", "P": "4 S at 2.06 Å", "S": "1 P at 2.06 Å, 1 Li at 2.41 Å and 2 Ag at 2.53 and 2.60 Å"}, "shortest_distances_of_other_pairs_Å": {"Li–Ag": 3.85, "Ag–Ag": 3.85}, "lowest_mixture_of_other_formulas": [{"formula": "Ag3PS4", "space_group": "Pmn2_1", "share_of_atoms": 0.5, "formation_energy_eV_per_atom": -0.266, "structure_is_from": "the Materials Project"}, {"formula": "Li2AgPS4", "space_group": "Pmn2_1", "share_of_atoms": 0.5, "formation_energy_eV_per_atom": -0.816, "structure_is_by_analogy": true}], "energy_above_that_mixture_meV_per_atom": 9}, "notes_on_the_results": {"notes": ["Through its 4 S, Li shares corners with 8 Ag and 4 P. Through its 4 S, each Ag shares corners with 4 Li, 4 Ag (Ag–S–Ag 97°) and 4 P. Through its 4 S, P shares corners with 4 Li and 8 Ag.", "No moments survive from a start with parallel spins.", "The band gap is indirect, from a point near k = (0.55, 0.04, 0) to Γ. The least direct gap lies at the zone-boundary point k = (0.5, 0.5, 0). Here k is in the reciprocal axes of the conventional cell."]}, "run_times": {"relaxation_and_ground_state": ["The learned potential PET-MAD, first guess at the structure, which DFT may not use (8 atoms): 11 s on 4 vCPUs (AMD EPYC).", "r²SCAN single point, 2 runs (8 atoms): 13 s (4×4×4 k-mesh, spin-polarised) and 13 s (245 k-points) on 4 vCPUs (Intel Xeon).", "r²SCAN relaxation (8 atoms, 4×4×4 k-mesh, 4 steps): 18 s on 4 vCPUs (Intel Xeon).", "r²SCAN single point with band energies, 3 runs (8 atoms, 4×4×4 k-mesh): from 9 s (bands at 15 k-points) to 17 s (bands at 81 k-points) on 4 vCPUs (Intel Xeon), summing to 37 s.", "Together these used 6.1 vCPU-minutes."]}}